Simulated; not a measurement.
{"step": "Hf(CH3)Cp2* → Hf(CH3)(Cp)* + (Cp)*", "abbreviations": {"Cp": "cyclopentadienyl, C5H5"}, "face": "HfN(100)", "about": "Part of a network of reactions for the thermal atomic layer deposition of HfN on itself. The slab was cut from the crystal at rev-vdW-DF2's lattice (a = 4.529 Å), and is 6.9 Å thick, with its lowest 50% of atoms held and Hf and N outermost. In rev-vdW-DF2 it had the lowest surface energy of 6 endings with the film's own formula, of 6 low-index faces that aren't polar, each in its smallest cell. In rev-vdW-DF2's tests of this slab with Cl, CO and an adatom, a finer k-mesh than the energies' moved an energy of adsorption by up to 0.02 eV (1.1%), a wider cell (where the site was the same) by 0.01 eV (0.6%), and more held layers by 0.07 eV (3.0%), where the percentages are of those energies' mean size. Its low work function can bring the program's warning of density in the vacuum, but 7.5 Å more vacuum moved the energies of NH₃, NH₂ and Br by at most 0.001 eV (0.1% of their binding). Vibrations are taken on a rigid slab, so by the reduced mass the stretch of a bond to one of its N, other than H's, can be a quarter or more too low.", "method": "Plane-wave PAW DFT in our DFT code. rev-vdW-DF2 made the structures and vibrations, from starts that learned potentials proposed, and r²SCAN+rVV10, optB88-vdW and RPBE are single points on those structures. optB88-vdW is close kin to rev-vdW-DF2, so their agreement shows little, and RPBE has no dispersion, so it binds large fragments too weakly. A star marks what is adsorbed. Each fragment is alone in its cell on a clean face, where a film that grows is crowded and rough. Energies are electronic, with no zero-point energy unless they say so. The slab is Hf60N60, with its lowest 60 atoms held, in a cell of 1.54 nm² by 25 Å, with a dipole correction. Its k-mesh is 2×2 shifted for structures and 3×3 shifted for energies, which are extrapolated from a Gaussian smearing of 0.2 eV. Each energy had a search for lower electronic states. rev-vdW-DF2's also tested for a magnet, and the other methods have spin only where it found one. Wavenumbers are with the slab held still, so by the reduced mass the stretch of a bond to one of its atoms is too low, by up to about half where that atom is much the lighter. Reactants and products are each at their lowest found, and apart, from runs that aren't among those timed here. Atoms count as bonded within 1.22 times the sum of their covalent radii plus 0.1 Å, and hollows of different stacking aren't told apart.", "search": "The learned potential PET-MAD began 32 scans, and refined the lowest. Another learned potential climbed from 32 copies of the lowest tops. DFT tried 3 of the lowest paths, and a lower one may exist. Moves between sites and conformers are taken to be faster than the step. One calculator jumped between all these structures, which is the likely cause of any warning on its trajectory's energy.", "known_errors": ["Against 15 barriers of small molecules on Ru, Rh, Ir and NiAl, derived from measurements (three are those of functionals that match molecular beams, one of them RPBE), the mean absolute error was 0.41 eV (46% of the mean size) in rev-vdW-DF2, 0.50 (55%) in r²SCAN+rVV10, 0.35 (39%) in optB88-vdW and 0.16 (18%) in RPBE. On average rev-vdW-DF2 put the 7 from the gas 0.56 eV (77%) too low, the 5 splittings on the surface 0.29 eV (31%) too low and the 3 recombinations 0.28 eV (22%) too high. In rev-vdW-DF2, 29 differences between them of over 0.2 eV (0.87 on average) were 58% off, and 86% had the right sign. So rev-vdW-DF2 missed our pass mark (0.2 eV and 25%, with differences under 50% off and 85% right in sign). RPBE met it. Trends between faces are barely tested. No measured case had a halogen, a precursor or a large ligand, or was on Mo or a silicide.", "In all 26 whole reactions that were checked against tabulated enthalpies (of metal halides, carbonyls and RuO₄), all four methods put the way from the gaseous precursor to the film too far uphill, by a mean 1.6 to 1.9 eV a molecule (47% to 57% of the mean size). Their spread doesn't show this error, and how it's shared among the steps is unknown.", "A random 162 steps were searched again on PET-MAD alone, about three times as hard and from another seed. In rev-vdW-DF2 its top was over 0.1 eV lower (about 14% of a typical barrier) in 24, and that much higher in 11. Only 10 of the lower ones were converged saddles that lead to the products, and those were at most 0.5 eV lower.", "As a test of the program alone, VASP made r²SCAN+rVV10 single points on the same structures for 1099 steps of smaller fragments without spin. Its barriers differed from our DFT code's by a mean 0.004 eV (0.6% of their mean size), and by at most 0.03."], "outcome": "The top is a saddle that was converged on DFT's forces, with a negative curvature along its mode. DFT relaxations from its two sides gave the structures before and after it. Those could stop at 0.05 eV/Å, so either may be a shelf and no true minimum.", "top_above_the_reactants_eV": {"optB88-vdW": 0.99}, "reaction_energy_eV": {"r²SCAN+rVV10": -0.85, "optB88-vdW": -0.81, "RPBE": -0.89, "signs": "agree"}, "rates": {"about": "By transition-state theory, at kT/h over the highest in free energy of the top and the two sides, with no tunnelling, diffusion or count of equivalent paths. Where two fragments meet, a constant is per site, and is to be multiplied by both coverages. The adsorbate's atoms vibrate harmonically on a rigid slab, with imaginary modes and those under 50 cm⁻¹ raised to that, which understates the entropy of what is loosely bound.", "°C": [200, 300, 400], "forward": {"rev-vdW-DF2_zero_point_change_to_the_top_eV": -0.13, "rev-vdW-DF2_prefactor_over_the_top_at_300_°C_per_s": "2.5e+13", "log10_rate_constant_per_s": {"rev-vdW-DF2": [3.1, 4.9, 6.3], "r²SCAN+rVV10": [3.1, 4.9, 6.3], "optB88-vdW": [4.1, 5.8, 7.0], "RPBE": [7.1, 8.3, 9.1], "range": [4.0, 3.4, 2.8], "range_without_RPBE": [1.0, 0.9, 0.7]}}, "backward": {"rev-vdW-DF2_zero_point_change_to_the_top_eV": -0.01, "rev-vdW-DF2_prefactor_over_the_top_at_300_°C_per_s": "8.8e+11", "log10_rate_constant_per_s": {"rev-vdW-DF2": [-7.0, -3.7, -1.4], "r²SCAN+rVV10": [-8.6, -5.0, -2.5], "optB88-vdW": [-7.1, -3.8, -1.5], "RPBE": [-4.9, -2.0, 0.1], "range": [3.7, 3.0, 2.6], "range_without_RPBE": [1.6, 1.3, 1.1]}}}, "in_rev-vdW-DF2": {"apart": {"Hf(CH3)Cp2*": "Hf to 4 Hf and 1 N; C to 1 Hf (×3); H to 1 Hf (×2)", "Hf(CH3)(Cp)*": "Hf to 4 Hf and 1 N; C to 1 Hf (×2)", "(Cp)*": "C to 1 Hf (×2)"}, "along_the_path": {"before": {"eV_against_the_top_on_the_structures_mesh": -1.04, "parting_Hf1–C20_Å": 2.49, "bonded": "Hf to 4 Hf and 1 N; C to 1 Hf (×3); H to 1 Hf (×2)"}, "top": {"eV_against_the_top_on_the_structures_mesh": 0.0, "parting_Hf1–C20_Å": 3.34, "bonded": "Hf to 4 Hf and 1 N; C to 1 Hf (×3); H to 1 Hf (×3)"}, "after": {"eV_against_the_top_on_the_structures_mesh": -1.89, "parting_Hf1–C20_Å": 6.09, "bonded": "Hf to 4 Hf and 1 N; C to 1 Hf (×4)"}}, "at_the_top": {"bonds_to_the_slab_Å": {"Hf1–N(s)": [2.16], "Hf1–Hf(s)": [3.1, 3.1, 3.15, 3.23], "C2–Hf(s)": [2.52], "H4–Hf(s)": [2.3], "C20–Hf(s)": [2.74], "H21–Hf(s)": [2.18], "C22–Hf(s)": [2.59], "H23–Hf(s)": [2.28]}, "own_bonds_Å": {"Hf1–C2": 2.31, "Hf1–C6": 2.53, "Hf1–C8": 2.49, "C6–C8": 1.42, "Hf1–C10": 2.46, "C8–C10": 1.43, "Hf1–C12": 2.48, "C10–C12": 1.44, "Hf1–C14": 2.52, "C6–C14": 1.42, "C12–C14": 1.42, "C16–C18": 1.41, "C18–C20": 1.42, "C20–C22": 1.47, "C16–C24": 1.4, "C22–C24": 1.43}, "bader_charge_e": -0.69, "bader_charges_e": {"Hf1": 1.42, "C2": -0.62, "C6": -0.14, "C8": -0.15, "C10": -0.27, "C12": -0.17, "C14": -0.15, "C16": -0.06, "C18": -0.07, "C20": -0.24, "C22": -0.27, "C24": -0.07}, "work_function_eV": {"clean": 2.87, "with_it": 3.27}, "d_band_centre_of_the_bonded_atoms_when_clean_eV": 1.44, "largest_move_of_a_slab_atom_Å": 0.15, "wavenumbers_cm-1": "71i 57 64 68 81 84 99 118 127 137 157 166 194 207 258 259 279 296 368 459 504 570 586 590 595 596 717 736 754 764 778 810 813 815 824 825 853 859 876 947 972 984 1035 1040 1045 1051 1083 1099 1132 1188 1189 1228 1281 1327 1338 1342 1347 1385 1403 1404 1406 1436 2792 2831 2866 2867 2936 2999 3087 3095 3120 3123 3133 3142 3146", "structure_Å": "Hf1 0.00 0.00 2.11; C2 1.02 2.03 2.53; H3 1.84 1.70 3.20; H4 1.40 2.99 2.10; H5 0.18 2.36 3.18; C6 -0.50 -0.63 4.50; H7 -0.67 0.15 5.23; C8 -1.49 -1.22 3.68; H9 -2.55 -0.99 3.70; C10 -0.85 -2.19 2.84; H11 -1.37 -2.96 2.26; C12 0.55 -2.18 3.16; H13 1.30 -2.85 2.74; C14 0.76 -1.22 4.18; H15 1.72 -0.96 4.62; C16 -3.94 1.30 4.61; H17 -4.13 1.45 5.67; C18 -2.92 1.92 3.86; H19 -2.25 2.70 4.22; C20 -2.98 1.46 2.52; H21 -2.72 2.25 1.79; C22 -4.17 0.59 2.42; H23 -4.12 -0.37 1.87; C24 -4.68 0.48 3.75; H25 -5.46 -0.22 4.04; Hf(s) -1.21 -1.87 -0.05; Hf(s) 1.96 -1.08 -0.03; Hf(s) -2.03 1.29 -0.05; Hf(s) 1.13 2.06 0.02; N(s) -0.04 0.12 -0.05; Hf(s) -5.08 0.52 -0.01"}}, "notes": ["Whatever has over nine atoms other than H is in a wider cell than the rest. Each energy is taken against its own cell's clean slab."], "run_times": ["a search for a fragment's poses with the learned potential PET-MAD (145 atoms): 822 s on 16 vCPUs (AMD EPYC).", "a search for a step's saddles with the learned potential PET-MAD (145 atoms): 3,922 s on 16 vCPUs (Intel Xeon).", "rev-vdW-DF2 search for a saddle and its ends in our DFT code, with the learned potential PET-MAD choosing the steps, 2 runs (145 atoms): 2,890 to 5,396 s each on 16 vCPUs (Intel Xeon).", "rev-vdW-DF2 relaxation of a slab in our DFT code (120 atoms): 125 s on 16 vCPUs (AMD EPYC).", "a run of our DFT code that needed more memory, 2 runs (120 to 145 atoms): 449 to 1,107 s each on 16 vCPUs (Intel Xeon).", "rev-vdW-DF2 single point on a slab in our DFT code, with a search for lower electronic states, 2 runs (120 to 145 atoms): 928 to 985 s each on 32 vCPUs (AMD EPYC, Intel Xeon).", "r²SCAN+rVV10 single point on a slab in our DFT code, with a search for lower electronic states, 2 runs (120 to 145 atoms): 899 to 2,668 s each on 16 vCPUs (Intel Xeon).", "optB88-vdW single point on a slab in our DFT code, with a search for lower electronic states, 2 runs (120 to 145 atoms): 219 to 831 s each on 16 vCPUs (AMD EPYC, Intel Xeon).", "RPBE single point on a slab in our DFT code, with a search for lower electronic states, 2 runs (120 to 145 atoms): 162 to 168 s each on 16 vCPUs (AMD EPYC).", "rev-vdW-DF2 single point on a slab in our DFT code, with a search for lower electronic states (120 atoms): 70 s on 16 vCPUs (AMD EPYC).", "searches for saddles and their ends with a learned potential, and not DFT (145 atoms): 37 s on one shared H100.", "rev-vdW-DF2 force constants of an adsorbate by finite differences in our DFT code, 5 runs (145 atoms): 1,491 to 2,007 s each on 16 vCPUs (AMD EPYC, Intel Xeon)."]}